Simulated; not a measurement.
{"formula": "CaInAl", "space_group": "P-6m2", "property": "relaxed structure and formation energy", "method": {"name": "r²SCAN", "program": "dft", "known_error": "On alloys and other crystals with few anions or none in our tests, it missed measured formation enthalpies by 0.05 eV per atom and volumes by 1.5% on average. Its competing phases and elements may have used any of our builds. Put on one zero, their energies agreed within 0.13 meV per atom in nine of ten, but about one magnetic run in fifty ended in another state."}, "notes": ["A learned potential took the relaxation's first steps, and DFT finished it. No distortion of lower symmetry was looked for, except any that an order of spins or orbitals brings, so the crystal may be unstable against one.", "The hull is built from a list of measured and predicted phases of these elements, in the same method. Most of those were relaxed by a learned potential and then loosely by DFT, which in a few left the potential's cell as it was.", "The states at the Fermi level are averaged over about 0.1 eV.", "The formation energy is relative to fcc Ca, tetragonal In and fcc Al.", "Our list of phases has no other structure of this formula, so none was compared."], "structure": {"cell": {"a": 4.746, "c": 3.803}, "sites": [["Ca", "1a", 0, 0, 0], ["In", "1d", "1/3", "2/3", 0.5], ["Al", "1f", "2/3", "1/3", 0.5]], "relaxed_in": "r²SCAN", "before_relaxation": {"source": "a calculated one from the Alexandria database", "space_group": "P-6m2", "cell": {"a": 4.803, "c": 3.727}, "sites": [["Ca", "1a", 0, 0, 0], ["In", "1d", "1/3", "2/3", 0.5], ["Al", "1f", "2/3", "1/3", 0.5]]}}, "values": {"formation_energy_eV_per_atom": -0.39, "energy_above_hull_meV_per_atom": 89, "cohesive_energy_eV_per_atom": 3.08, "band_gap_eV": 0.0, "states_at_fermi_level_per_eV_per_atom": 0.41, "unenhanced_sommerfeld_coefficient_mJ_per_K2_per_mol_of_atoms": 0.96, "density_g_per_cm3": 4.07, "volume_Å3_per_atom": 24.73, "magnetic_order": "none", "dimensions_of_bonding": 3, "is_polar": false, "nearest_neighbours_Å": {"In–Al": 2.74, "Ca–In": 3.34}, "neighbours": {"Ca": "6 In at 3.34 Å, 6 Al at 3.34 Å and 2 Ca at 3.80 Å", "In": "3 Al at 2.74 Å and 6 Ca at 3.34 Å", "Al": "3 In at 2.74 Å and 6 Ca at 3.34 Å"}, "shortest_distances_of_other_pairs_Å": {"In–In": 3.8, "Al–Al": 3.8}, "lowest_mixture_of_other_formulas": [{"formula": "CaAl2", "space_group": "Fd-3m", "share_of_atoms": 0.5, "formation_energy_eV_per_atom": -0.363, "structure_is_from": "the Materials Project"}, {"formula": "CaIn2", "space_group": "P6_3/mmc", "share_of_atoms": 0.5, "formation_energy_eV_per_atom": -0.594, "structure_is_from": "the Materials Project"}], "energy_above_that_mixture_meV_per_atom": 89}, "notes_on_the_results": {"notes": ["No lower state came from starting with parallel or opposed spins."]}, "run_times": {"relaxation_and_ground_state": ["The learned potential PET-MAD, first guess at the structure, which DFT may not use (3 atoms): 10 s on 4 vCPUs (Intel Xeon).", "r²SCAN single point, 9 runs: from 3 s (3 atoms, 640 k-points, light settings) to 25 s (6 atoms, 384 k-points, spin-polarised, light settings) on 4 vCPUs, summing to 89 s.", "r²SCAN relaxation (3 atoms, 640 k-points, 5 steps): 10 s on 4 vCPUs (Intel Xeon).", "r²SCAN relaxation (3 atoms, 3,332 k-points, 5 steps): 10 s on 16 vCPUs (Intel Xeon).", "r²SCAN single point with band energies (3 atoms, 810 k-points, bands at 234 k-points): 5 s on 4 vCPUs (AMD EPYC).", "Together these used 10 vCPU-minutes."]}}